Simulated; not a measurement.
{"formula": "PbV2O6", "space_group": "C2/m", "property": "spin–orbit splittings at the band edges", "method": {"name": "r²SCAN with spin–orbit coupling", "program": "dft", "known_error": "In our tests on 11 semiconductors with no atom heavier than tellurium, r²SCAN's split-off energies were typically 5% under the measured ones (in Carrier and Wei, arXiv:cond-mat/0403409), while its gaps are usually too narrow, and its spin splittings have had only one test against measurement (Sakano et al., arXiv:1205.3005)."}, "notes": ["The bands, and so the gap, were made self-consistent with spin–orbit coupling, with no atom moved.", "The crystal has an inversion, which with time reversal keeps every level twofold, so no band's spins are split.", "Coordinates of k are in the reciprocal axes of the conventional cell.", "The remaining notes are on the crystal's structure and ground state.", "In our tests on thirteen oxides of pentavalent V, the gap in r²SCAN was from 13% narrower than the measured one to 30% wider, and more often wider."], "caution": "The crystal's structure or ground state is in some doubt; see the notes after the results.", "values": {"r²SCAN_gap_without_the_coupling_eV": 2.38, "r²SCAN_gap_with_the_coupling_eV": 2.34, "valence_top_at": "near k = (0.99, 0.44, 0.01)", "conduction_bottom_at": "zone-boundary point k = (0.5, 0.5, −0.5)", "valence_spin_splitting_meV": 0, "valence_spin_splitting_coefficient_α_eV_Å": 0, "conduction_spin_splitting_meV": 0, "conduction_spin_splitting_coefficient_α_eV_Å": 0}, "measured": ["Measured on V2PbO6 (Pnma): band gap 2.6 eV."], "structure": {"cell": {"a": 15.473, "b": 3.656, "c": 9.349, "beta": 111.14}, "sites": [["Pb", "4i", 0.1243, 0, 0.2201], ["V", "4i", 0.1645, 0, 0.6324], ["V", "4i", 0.3951, 0, 0.1535], ["O", "4i", 0.0934, 0, 0.4548], ["O", "4i", 0.11, 0, 0.7928], ["O", "4i", 0.2735, 0, 0.6346], ["O", "4i", 0.3332, 0, 0.3058], ["O", "4i", 0.3325, 0, 0.9712], ["O", "4i", 0.4933, 0, 0.83]], "relaxed_in": "r²SCAN+rVV10", "starting_structure": "a calculated one from the Materials Project"}, "ground_state": {"method": "r²SCAN+rVV10", "program": "dft", "energy_above_hull_meV_per_atom": 12, "magnetic_order": "none"}, "notes_on_the_results": {"notes": ["Without the coupling, neither edge is a threefold level that lies clear of the other bands, so no split-off energy is given.", "The remaining notes are on the crystal's structure and ground state.", "The crystal lies 12 meV per atom above another structure of this formula, one built by analogy with a form of PbNb₂O₆, in space group R-3."]}, "run_times": {"this_property": ["r²SCAN single point (18 atoms, 60 k-points): 12 s on 4 vCPUs (AMD EPYC).", "r²SCAN single point (18 atoms, 180 k-points): 10 s on 16 vCPUs (Intel Xeon).", "r²SCAN single point with band energies, 2 runs (18 atoms, 60 k-points): 8 s (bands at 100 k-points) and 15 s (bands at 48 k-points) on 16 vCPUs.", "r²SCAN single point with band energies (18 atoms, 60 k-points, bands at 15 k-points): 18 s on 4 vCPUs (AMD EPYC).", "r²SCAN+SOC single point with band energies (18 atoms, 60 k-points, with a search for the band edges): 7.6 min on 16 vCPUs (AMD EPYC).", "Together these used 2.2 vCPU-hours."]}}